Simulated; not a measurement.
{"formula": "AgNiF6", "space_group": "P2_1/c", "property": "lattice thermal conductivity", "of": {"temperature_K": 600}, "method": {"name": "the phonons' Boltzmann equation with three-phonon, four-phonon and isotope scattering but none by spins, and wave-like tunnelling between branches, on forces from r²SCAN+U", "program": "The DFT code, phono3py 4.13 and FourPhonon 1.3, with our own scripts for the force constants", "known_error": "In our test of r²SCAN near 300 K on 7 crystals with such strongly damped phonons, it was typically a factor of 1.4 from the measured value, and mostly too low. None of those was a metal or a magnet, or held hydrogen."}, "notes": ["The crystal is taken as perfectly ordered, and any mixing of its elements on one kind of site, as in a solid solution, would usually lower the conductivity, and greatly if their masses differ widely.", "The conductivity is a mean over directions, for the perfect lattice as it is at 0 K, whether or not that survives to this temperature.", "The force constants were fitted to the forces in 84 randomly displaced supercells, with Born charges found by perturbation theory with PBEsol+U, on the crystal as relaxed in that, with a U of 5 eV on Ag and 6.2 eV on Ni.", "The forces are those of the antiferromagnetic state that was calculated, at 0 K. Heat that the spins carry is left out, and so is their scattering of phonons. That scattering would lower the lattice's part, above all where the spins are disordered. In our test at 300 K, MnF₂, MnO and MnTe, and NiO and Fe₂O₃ with a U, came out at 0.7 to 1.4 times their measured conductivities, but Cr₂O₃ at 3.4 times.", "The strongest bonds set the cubic forces' share, which says little of a loosely held atom.", "The carriers' medians are weighted by the heat that each mode carries, and that of the free path needn't be the product of the other two. These medians follow whichever modes still carry the heat, so more scattering can raise them.", "Branches are counted from the lowest at each wavevector.", "The phonons' mesh has 495 wavevectors, and a listed mode's share of the heat is that of all its equivalent wavevectors together. The modes nearest Γ also stand for the longer waves that the mesh misses, so their shares, and those of the lowest frequencies, depend on the mesh.", "Tunnelling between branches is in the conductivity, and is left out of the shares of the heat and of the medians.", "An element's sites are numbered in the order in which the structure lists them.", "The heat capacity and the diffusivity too are the vibrations' alone.", "Wavevectors q are in the reciprocal axes of the conventional cell.", "The remaining notes are on the crystal's structure and ground state.", "r²SCAN+U can choose the wrong magnetic order, or give one to a crystal that really has none."], "caution": "Some of these results are doubtful; see the notes after them.", "structure": {"cell": {"a": 4.963, "b": 5.297, "c": 9.157, "beta": 124.58}, "sites": [["Ag", "2a", 0, 0, 0], ["Ni", "2d", 0.5, 0, 0.5], ["F", "4e", 0.1233, 0.1669, 0.433], ["F", "4e", 0.2788, 0.7, 0.436], ["F", "4e", 0.3862, 0.0362, 0.2601]], "relaxed_in": "r²SCAN+U (U = 2.4 eV on Ni)", "starting_structure": "a calculated one from the Alexandria database"}, "values": {"conductivity_W_per_m_K": 3.6, "conductivity_by_axis_W_per_m_K": {"a": 3.4, "b": 3.9, "c": 3.4}, "isotopically_pure_conductivity_W_per_m_K": 3.6, "conductivity_in_100_nm_grains_W_per_m_K": 3.1, "conductivity_by_axis_within_one_100_nm_grain_W_per_m_K": {"a": 3.0, "b": 3.4, "c": 2.9}, "frequency_below_which_heat_is_carried_in_100_nm_grains_cm-1": {"50%": 68, "90%": 164}, "percent_of_heat_by_the_lowest_three_branches_in_100_nm_grains": 68, "lattice_thermal_diffusivity_mm2_per_s": 1.1, "isochoric_heat_capacity_MJ_per_m3_K": 3.19, "heat_carriers": {"median_free_path_nm": 10, "median_speed_km_per_s": 3.0, "median_lifetime_ps": 3.3, "percent_of_heat_capacity_that_carries_half_the_heat": 1.7}, "frequency_below_which_heat_is_carried_cm-1": {"50%": 62, "90%": 151}, "percent_of_heat_by_frequency_cm-1": {"0 to 50": 37, "50 to 100": 45, "100 to 150": 8, "150 to 200": 4, "200 to 250": 1, "250 to 300": 1, "over 300": 4}, "percent_of_heat_by_branch": {"1": 29, "2": 27, "3": 16, "4": 8, "5": 6, "6": 2, "7 to 48": 12}, "modes_that_carry_the_most_heat": [{"branch": 2, "at": "q = (1/11, 1/9, −2/11)", "equivalent_wavevectors": 4, "frequency_cm-1": 26, "speed_km_per_s": 4.2, "lifetime_ps": 11, "percent_of_heat": 1.7}, {"branch": 2, "at": "q = (1/11, 1/9, 1/55)", "equivalent_wavevectors": 4, "frequency_cm-1": 34, "speed_km_per_s": 4.7, "lifetime_ps": 8.3, "percent_of_heat": 1.7}, {"branch": 1, "at": "q = (1/11, 1/9, 1/55)", "equivalent_wavevectors": 4, "frequency_cm-1": 22, "speed_km_per_s": 2.7, "lifetime_ps": 22, "percent_of_heat": 1.5}, {"branch": 3, "at": "q = (1/11, 0, 1/55)", "equivalent_wavevectors": 2, "frequency_cm-1": 31, "speed_km_per_s": 5.1, "lifetime_ps": 9.6, "percent_of_heat": 1.4}, {"branch": 1, "at": "q = (1/11, 1/9, −2/11)", "equivalent_wavevectors": 4, "frequency_cm-1": 20, "speed_km_per_s": 2.3, "lifetime_ps": 28, "percent_of_heat": 1.4}, {"branch": 1, "at": "q = (0, 1/9, 1/5)", "equivalent_wavevectors": 4, "frequency_cm-1": 31, "speed_km_per_s": 4.3, "lifetime_ps": 7.2, "percent_of_heat": 1.2}, {"branch": 2, "at": "q = (0, 1/9, 1/5)", "equivalent_wavevectors": 4, "frequency_cm-1": 36, "speed_km_per_s": 4.6, "lifetime_ps": 6.2, "percent_of_heat": 1.2}, {"branch": 1, "at": "q = (1/11, 0, −2/11)", "equivalent_wavevectors": 2, "frequency_cm-1": 22, "speed_km_per_s": 4.1, "lifetime_ps": 12, "percent_of_heat": 1.0}], "heat_capacity_weighted_anharmonic_linewidth_percent_of_frequency": 6.4, "cubic_forces_at_classical_thermal_displacements_percent_of_harmonic": 29, "four_phonon_percent_of_heat_carrying_phonons_scattering": 14, "tunnelling_percent_of_conductivity": 18}, "ground_state": {"method": "r²SCAN+U", "program": "dft", "energy_above_hull_meV_per_atom": 34, "magnetic_order": "antiferromagnetic"}, "notes_on_the_results": {"notes": ["The conductivity would be 14% higher without four-phonon scattering, and 1% lower in the relaxation-time approximation.", "Our own correction for the longest sound waves, which phono3py's mesh samples poorly, gives 8% of the conductivity.", "The grains' walls are taken to scatter every phonon. The conductivity in grains includes 0.65 W/(m K) of tunnelling, which was calculated again with the walls' scattering added to the modes' widths. The values by axis within one grain include tunnelling.", "Tunnelling isn't calculated again for the mean values without four-phonon scattering and with one isotope of each element, but is held at 0.65 W/(m K).", "By the fitted force constants, the lowest optical mode at Γ is 67 cm⁻¹, moving the atoms mostly along b, with 44% of its kinetic energy on Ag, 34% on F (17% on F1 and 16% on F2) and 22% on Ni; and the lowest mode of the waves that double the cell, at q = (0, 0, 1/2), is 34 cm⁻¹, moving the atoms mostly along b, with 41% of its kinetic energy on F (15% on F2 and 14% on F1), 38% on Ag and 21% on Ni. Under 40 cm⁻¹ the fit can be off by tens of cm⁻¹, and can hide a weak instability. A mode can be low because its atoms are heavy, so these shares needn't show which atom is held most loosely.", "At 600 K its phonons are strongly damped. Heat then also shifts their frequencies, which is left out, and can change the value by a third or more.", "A separate calculation of its harmonic spectrum, by frozen waves, found no imaginary mode at its own wavevectors.", "The remaining notes are on the crystal's structure and ground state.", "Another structure of this formula, one built by analogy with a form of AgPdF₆, in space group P-1, lies 8 meV per atom below the crystal.", "Against the structure on which the magnetic orders were first compared, the lowest one's relaxation strains the crystal by up to 2.4% and shifts atoms by up to 0.08 Å.", "The crystal has moments on Ag, which has no U, and in our tests on such compounds the gap in r²SCAN+U was typically a third of HSE06's."]}, "run_times": {"this_property": ["Drawing of randomly displaced supercells: 2 s on 4 vCPUs (AMD EPYC).", "r²SCAN+U single point, 90 runs (spin-polarised): from 17 s (48 atoms, 12 k-points) to 2.1 min (80 atoms, 18 k-points) on 16 vCPUs, summing to 70 min.", "PBEsol+U single point, 4 runs (16 atoms, spin-polarised): from 12 s (24 k-points, light settings) to 35 s (60 k-points) on 4 vCPUs (Intel Xeon), summing to 93 s.", "PBEsol+U single point, 2 runs (16 atoms, spin-polarised): 12 s (200 k-points) and 13 s (192 k-points) on 16 vCPUs (AMD EPYC).", "PBEsol+U search for the lowest filling of the orbitals, 2 runs (16 atoms, 12 k-points, spin-polarised, light settings): 11 to 14 s each on 4 vCPUs (Intel Xeon).", "PBEsol+U relaxation (16 atoms, 96 k-points, spin-polarised, 8 steps): 32 s on 16 vCPUs (Intel Xeon).", "PBEsol+U single point with band energies, 3 runs (16 atoms, 200 k-points, spin-polarised): from 14 s (bands at 15 k-points) to 40 s (bands at 329 k-points) on 16 vCPUs, summing to 79 s.", "PBEsol+U DFPT permittivity and Born charges with their ground state (16 atoms, 200 k-points, 486-point k-mesh for the density and further k-points of its own for the field's response, spin-polarised): 7.1 min on 32 vCPUs (Intel Xeon).", "phono3py and FourPhonon, phonon Boltzmann transport with three-phonon scattering and randomly sampled four-phonon processes, after a fit of force constants to given forces (16 atoms, 495 three-phonon q-points): 6.4 min on 16 vCPUs (Intel Xeon).", "Together these used 25 vCPU-hours."]}}